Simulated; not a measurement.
{"title": "Diffusion of Bi through NiAl, by Ni vacancies", "series": ["Bi in intermetallic compounds, on a host atom's site", "Guests in NiAl, on the Ni site"], "method": "Plane-wave PAW DFT in our DFT code, in a neutral periodic cell of the ideal crystal, of fixed size, at 0 K, with no zero-point energy or spin–orbit coupling. The learned potential PET-OMat-S 1.0 proposed starting structures, and gives none of the values. r²SCAN relaxed them with quicker settings: a 2×2×2 k-mesh, a smearing of 0.2 eV, coarser grids, larger cores for a host's late metals, and plane waves that fade out around 390 eV. r²SCAN's energies are single points at those structures, on a 6×6×6 mesh (interpolated from a coarser one) with that cutoff at 510 eV and a search for lower electronic and magnetic states, and are extrapolated from a smearing of 0.1 eV to none. PBEsol, RPBE and optB86b-vdW gave single points on the coarse mesh, with spin only where r²SCAN has moments and with those structures stretched to each one's own lattice, and take r²SCAN's correction for the mesh.", "search": "The potential found 8 forms and tried 47 paths between them. r²SCAN then made 7 relaxations, screened the saddles that could matter by single points, and made 4 climbing-image elastic bands, from bent starts. No saddle's vibrations were calculated. The search allows one vacancy, within 5.2 Å of the guest, and at most one host atom on a wrong site, so it leaves out clusters of vacancies. This is diffusion through the perfect lattice, while in a real film grain boundaries are often much faster.", "definitions": "The migration barrier is the highest saddle of the lowest path found on which the guest can travel without end, over the defect's lowest form. The pair has to travel as a whole, so the vacancy must also get round the guest, or leave it and come back. A binding energy is positive where the two attract. The activation energies are the highest saddle over the lone guest on its site, with and without the cost of making the vacancy, and hold at low temperature while few guests are paired. But where a vacancy costs less than the binding energy, most guests on these sites are paired in equilibrium, so the one with equilibrium vacancies counts from the pair, and equals the migration barrier. Clusters aren't allowed for. A guest that prefers another sort of site has to pay that difference too. A removed host atom goes to a reservoir at either of two limits. Each is where the host meets that pure element (face-centred cubic Ni; face-centred cubic Al) or, if that comes first, where the other element's vacancies cost nothing. Each method has its own limits, which are named as in r²SCAN. These are outer bounds, which ignore antisites, the host's other compounds and any that the guest would form. A relaxation volume is by how much the defect would swell a free crystal, and directions are on the conventional cell's three axes.", "known_errors": "Against measurements, the main method's activation energies with equilibrium vacancies, taken at a pure element's chemical potential or midway between the two and not at these records' narrower limits, were 51% off on average (2.25 eV, and at worst 101% too high, for Mo in MoSi₂) for 10 cases in TiC, ZrC, NbC, NiAl, MoSi₂, TiSi₂, CoSi₂ and TiN, and 9 were too high. That misses our mark for the values. The other functionals erred alike. The cell's size and the search's limits explain a part. The rest, which wasn't tested, is probably that real samples are off stoichiometry, and diffuse by clusters of defects or along boundaries. So diffusion in a real film may be many decades faster. The barrier wasn't checked apart from the other terms. In tests, a final mesh 1.6 times as dense moved 9 barriers by 0.01 eV on average (0.4% of their size, and 0.03 eV at most), and 21 vacancies' formation energies by 0.03 eV on average (1.4% of their size, and 0.13 eV at most). Cells of twice the size moved 14 barriers by 0.09 eV on average (3.0% of their size, and 0.39 eV at most), and 12 vacancies' formation energies by 0.07 eV on average (2.3% of their size, and 0.29 eV at most). VASP in our DFT code's place moved 7 barriers by 0.01 eV on average (0.3% of their size, and 0.02 eV at most), and 4 vacancies' formation energies by 0.01 eV on average (0.3% of their size, and 0.02 eV at most). The search can miss a lower path or form. Of 53 routes that a test searched again, twice as hard and with other potentials, 4 ended with a saddle or a resting form over 0.1 eV lower, and 2 with one that much higher, by up to 23% of the barrier. Binding energies are less sure in proportion. The denser mesh moved 7 of them by 0.03 eV on average (9% of their size, and 0.06 eV at most), and the larger cells moved 10 by 0.04 eV (10%, and 0.14 eV at most).", "doubts": ["Some of these results are doubtful; see the notes after them."], "host": {"name": "NiAl", "structure": "CsCl type", "space_group": "Pm-3m (221)", "r²SCAN lattice constants, Å": [2.864, 2.864, 2.864], "r²SCAN bulk modulus, GPa": 176, "supercell": "108 sites, at least 12.15 Å from their images", "formation energy, eV per atom": {"r²SCAN": -0.67, "PBEsol": -0.67, "RPBE": -0.64, "optB86b-vdW": -0.66}, "r²SCAN mean Bader charges, e": {"Ni": -1.94, "Al": 1.94}, "r²SCAN chemical potentials, in eV from the pure elements'": {"Ni-rich": {"Ni": 0.0, "Al": -1.35}, "Al-rich (where Ni vacancies cost nothing)": {"Ni": -1.06, "Al": -0.29}}}, "values": {"migration barrier, eV": {"r²SCAN": 2.58, "PBEsol": 2.46, "RPBE": 2.25, "optB86b-vdW": 2.32}, "vacancy's formation energy, eV": {"against pure Ni": {"r²SCAN": 1.06, "PBEsol": 1.12, "RPBE": 1.04, "optB86b-vdW": 1.06}, "Ni-rich": {"r²SCAN": 1.06, "PBEsol": 1.12, "RPBE": 1.04, "optB86b-vdW": 1.06}, "Al-rich (where Ni vacancies cost nothing)": {"r²SCAN": 0.0, "PBEsol": 0.0, "RPBE": 0.0, "optB86b-vdW": 0.0}}, "activation energy with equilibrium vacancies, eV": {"Ni-rich": {"PBEsol": 2.86, "RPBE": 2.64, "optB86b-vdW": 2.7}, "Al-rich (where Ni vacancies cost nothing)": {"r²SCAN": 2.58, "PBEsol": 2.46, "RPBE": 2.25, "optB86b-vdW": 2.32}}, "r²SCAN binding energy of a pair 4.96 Å apart, partly with the quicker settings, eV": 0.29, "the path's highest hop that moves the guest": {"in which": "an atom of Al moves 2.41 Å and the guest moves 2.21 Å", "its top over the lowest pair, eV": {"r²SCAN": 1.3, "PBEsol": 1.14, "RPBE": 0.99, "optB86b-vdW": 1.07}}, "directions": "That barrier is for travel in all three dimensions."}, "rates": {"about": "Each is log₁₀ of a rate in s⁻¹, as ν exp(−E/kT) with that functional's energy. ν is 4.7 THz, the frequency in a sine-shaped well of the limiting hop's r²SCAN height, length and mass. That leaves out the entropy and the number of equivalent hops, which can add two or more decades, and an error of 0.1 eV is 0.75 decades at 400 °C.", "one pair's passages over the highest saddle": {"100 °C": {"r²SCAN": -22.2, "PBEsol": -20.5, "RPBE": -17.7, "optB86b-vdW": -18.7}, "400 °C": {"r²SCAN": -6.7, "PBEsol": -5.7, "RPBE": -4.2, "optB86b-vdW": -4.7}, "800 °C": {"r²SCAN": 0.5, "PBEsol": 1.1, "RPBE": 2.1, "optB86b-vdW": 1.8}}}, "the lowest form, in r²SCAN": {"form": "The guest is on a site of Al, 0.39 Å from its centre. Empty or shared site: Ni (2.1 Å from the guest). An atom of Al (2.9 Å from the guest) stands on a site of Ni.", "guest's nearest atoms' distances, Å": {"Ni": [2.55, 2.55, 2.55, 2.68, 2.69, 2.69], "Al": [2.81, 2.81, 2.81, 2.86, 3.21, 3.21, 3.21]}, "guest's Bader charge, e": -0.39, "guest's Bader volume, Å³": 22.2, "guest's moment, μB": 0.0, "relaxation volume, Å³": 15.7, "atoms around the guest (x y z from it, Å)": "Ni 1.30 -1.30 1.78; Ni -1.78 -1.30 -1.30; Ni 1.29 1.78 -1.30; Ni -1.70 1.71 -1.18; Ni -1.71 -1.18 1.70; Ni 1.18 1.71 1.71; Al -0.25 -2.78 0.25; Al 2.78 0.25 0.25; Al -0.25 0.25 -2.79; Al -1.65 1.65 1.65; Al -0.16 0.16 3.20; Al -3.20 0.16 0.16; Al -0.16 3.20 0.16"}, "the highest saddle, in r²SCAN": {"on a hop in which": "an atom of Ni moves 3.11 Å", "that atom's nearest atoms' distances, Å": {"Al": [2.08, 2.32, 2.33], "Bi": [2.43]}, "guest's nearest atoms' distances, Å": {"Ni": [2.43, 2.63, 2.63, 2.64, 2.65, 2.65], "Al": [2.78, 2.88, 2.89, 2.91, 3.02, 3.14, 3.15]}, "guest's moment, μB": 0.0, "relaxation volume, Å³": 22.3}, "path": {"about": "Energies here are r²SCAN's with the quicker settings, over form A, which is the lowest with the final ones. These hops can be repeated without end, and each round advances the guest by 2.03 Å along [1 1 0] on average.", "forms": {"A": {"energy, eV": 0.0, "form": "The guest is on a site of Al, 0.39 Å from its centre. Empty or shared site: Ni (2.1 Å from the guest). An atom of Al (2.9 Å from the guest) stands on a site of Ni."}, "B": {"energy, eV": 0.11, "form": "The guest is on a site of Al, 0.27 Å from its centre. Empty or shared site: Ni (2.2 Å from the guest). An atom of Al (2.8 Å from the guest) stands on a site of Ni."}, "C": {"energy, eV": 0.78, "form": "The guest is on a site of Ni, 0.01 Å from its centre. Empty site: Ni (4.0 Å from the guest)."}}, "hops": [{"from": "A", "to": "B", "in which": "an atom of Ni moves 3.11 Å", "top, eV": 2.61}, {"from": "B", "to": "C", "in which": "an atom of Al moves 2.41 Å and the guest moves 2.21 Å", "top, eV": 1.29}, {"from": "C", "to": "B", "in which": "an atom of Al moves 2.41 Å and the guest moves 2.21 Å", "top, eV": 1.29}, {"from": "B", "to": "B", "in which": "an atom of Al moves 2.58 Å and an atom of Al moves 2.58 Å", "top, eV": 2.09}, {"from": "B", "to": "A", "in which": "an atom of Ni moves 3.11 Å", "top, eV": 2.61}]}, "notes_on_the_results": {"doubts": ["In r²SCAN the guest and a vacancy on the Ni sites still attract by 0.29 eV when 4.96 Å apart. If that comes from the cell's size, that site's solution, binding and activation energies are off by up to as much.", "A host atom's hop limits the path, and atoms can take wrong sites well under its top. Cycles with two host atoms on wrong sites weren't tried, so the barrier is an upper bound.", "The host's atoms are arranged otherwise in the lowest pair than round the lone vacancy. The other methods take r²SCAN's choice for each, which may itself make their binding energies differ."]}, "run_times": ["r²SCAN relaxation of the perfect supercell, in our DFT code (108 atoms): 32 s on 16 vCPUs (AMD EPYC).", "r²SCAN single points at the full cutoff, on the fine mesh with a search for lower electronic states, and on the coarse mesh, in our DFT code, 2 runs (107 to 108 atoms): 1,017 to 1,197 s each on 16 vCPUs (AMD EPYC).", "single points in PBEsol, RPBE, optB86b-vdW, in our DFT code, 2 runs (107 to 108 atoms): 82 to 93 s each on 8 vCPUs (AMD EPYC).", "relaxations of a reference crystal or molecule in each functional, in our DFT code, 8 runs (1 to 6 atoms): 6 to 62 s each on 8 vCPUs (AMD EPYC, Intel Xeon).", "a search for forms and paths with the learned potential PET-OMat-S 1.0, which only proposes structures (107 atoms): 479 s on 8 vCPUs (Intel Xeon).", "a stretch of the search for the lowest path, which is many r²SCAN relaxations and elastic bands, in our DFT code (107 atoms): 99 s on one H100.", "r²SCAN single points at the full cutoff, on the fine mesh with a search for lower electronic states, and on the coarse mesh, in our DFT code, 4 runs (107 to 108 atoms): 43 to 55 s each on one H100.", "single points in PBEsol, RPBE, optB86b-vdW, in our DFT code, 2 runs (107 to 108 atoms): 14 to 31 s each on one H100.", "a search for single sites' forms with the learned potential PET-OMat-S 1.0, which only proposes structures, 2 runs (107 to 108 atoms): 59 to 409 s each on 4 vCPUs (AMD EPYC).", "r²SCAN relaxations of one site, in our DFT code, 2 runs (107 to 108 atoms): 25 to 33 s each on 8 vCPUs (AMD EPYC, AMD EPYC 9755)."]}